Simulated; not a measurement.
{"formula": "Ca2La3Si3O13", "space_group": "P6_3/m", "property": "magnetic ground state among collinear orders", "method": {"name": "r²SCAN", "program": "dft", "known_error": "On insulators without a U in our tests, it told rightly whether a magnet has a net moment or is an antiferromagnet in 124 of 135, missed measured ordered moments by 0.4 μB on average, and gave an order to 9 of 22 that really have none. Its competing phases and elements may have used any of our builds. Put on one zero, their energies agreed within 0.13 meV per atom in nine of ten, but about one magnetic run in fifty ended in another state."}, "notes": ["The moments are spins alone, and a site's is that within a sphere whose radius is about 0.4 of its atom's shortest bond.", "A label such as O1 counts that element's sites, in the structure's order.", "Where the moments lie on non-metals, the gap in r²SCAN can be far narrower than a hybrid functional's."], "caution": "Some of these results are doubtful; see the notes after them.", "structure": {"cell": {"a": 9.677, "c": 7.103}, "sites": [["Ca", "4f", "1/3", "2/3", 0.0023], ["La", "6h", 0.0144, 0.2669, 0.25], ["Si", "6h", 0.4008, 0.3701, 0.25], ["O", "2a", 0, 0, 0.25], ["O", "6h", 0.1598, 0.6674, 0.25], ["O", "6h", 0.5374, 0.1321, 0.25], ["O", "12i", 0.0876, 0.336, 0.5699]], "relaxed_in": "r²SCAN", "starting_structure": "a calculated one from the Alexandria database"}, "values": {"magnetic_order": "ferromagnetic", "kind_of_order_is_decided_in_this_method": false, "net_moment_μB_per_formula_unit": 1.0, "magnetisation_T": 0.04, "site_moments_μB": {"O1": 0.8}, "list_of_orders": [{"order": "parallel spins", "energy_meV_per_magnetic_atom": 0}, {"order": "spins opposed in none of the O1–O1 pairs at 3.55 Å and 2/3 at 9.68 Å", "energy_meV_per_magnetic_atom": 0.1}, {"order": "spins opposed in half of the O1–O1 pairs at 3.55 Å and none at 9.68 Å", "energy_meV_per_magnetic_atom": 4.7}, {"order": "spins opposed in half of the O1–O1 pairs at 3.55 Å and 2/3 at 9.68 Å", "energy_meV_per_magnetic_atom": 4.7}, {"order": "spins opposed in all of the O1–O1 pairs at 3.55 Å and none at 9.68 Å", "energy_meV_per_magnetic_atom": 9.9}]}, "ground_state": {"method": "r²SCAN", "program": "dft", "energy_above_hull_meV_per_atom": 57}, "notes_on_the_results": {"notes": ["By their coarse meshes of k-points, the list's energies can be several meV off.", "The magnetic order is undecided, since the lowest states are too close to rank with confidence. One of them has opposed spins and no net moment, and the values are for another.", "This is the lowest state found from seven collinear starts. The list's distances and energies, per magnetic atom, are from rougher runs with fewer k-points, on the structure relaxed from parallel spins. With the full k-points, and relaxed only where that promised a gain, the best other state lies 0.1 meV per magnetic atom higher. The list leaves out further states, from +9.9 up. The atoms that count as magnetic here are 8% of the O."]}}